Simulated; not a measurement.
{"formula": "V2Ru5Ir", "space_group": "Cm", "property": "electric field gradients and quadrupole couplings", "method": {"name": "r²SCAN", "program": "dft", "known_error": "These runs use's own PAW data, which differ from the ground state's."}, "notes": ["The gradients are for atoms at rest. Vzz is the tensor's principal value of largest size. A coupling is the size of eQVzz/h, for the isotope's tabulated quadrupole moment Q (Stone, IAEA, INDC(NDS)-0833, 2021). A site's number counts its element's sites in the structure's order.", "Spin–orbit coupling is left out, which can move the gradients at and beside Ir. In our tests it moved some heavy elements' by next to nothing, and Bi's in Bi₂Se₃ by over half."], "caution": "Some of these results are doubtful; see the notes after them.", "values": {"sites": {"V1": {"Vzz_1e21_V_per_m2": -1.53, "asymmetry": 0.9, "isotope": "51V", "quadrupole_coupling_size_MHz": 1.93, "highest_NQR_line_MHz": 0.377}, "V2": {"Vzz_1e21_V_per_m2": -1.8, "asymmetry": 0.54, "isotope": "51V", "quadrupole_coupling_size_MHz": 2.27, "highest_NQR_line_MHz": 0.471}, "Ru1": {"Vzz_1e21_V_per_m2": 2.13, "asymmetry": 0.58, "isotope": "101Ru", "quadrupole_coupling_size_MHz": 23.7, "highest_NQR_line_MHz": 6.72}, "Ru2": {"Vzz_1e21_V_per_m2": -1.18, "asymmetry": 0.89, "isotope": "101Ru", "quadrupole_coupling_size_MHz": 13.1, "highest_NQR_line_MHz": 3.53}, "Ru3": {"Vzz_1e21_V_per_m2": 1.83, "asymmetry": 0.56, "isotope": "101Ru", "quadrupole_coupling_size_MHz": 20.3, "highest_NQR_line_MHz": 5.78}, "Ir": {"Vzz_1e21_V_per_m2": 3.43, "asymmetry": 0.3, "Vzz_axis": "at 79° to its shortest bond (to Ru)", "isotope": "191Ir", "quadrupole_coupling_size_MHz": 67.7, "highest_NQR_line_MHz": 34.4}}}, "structure": {"cell": {"a": 8.565, "b": 5.431, "c": 6.294, "beta": 132.53}, "sites": [["V", "2a", 0, 0, 0], ["V", "2a", 0.4451, 0, 0.3632], ["Ru", "2a", 0.5156, 0, 0.0182], ["Ru", "4b", 0.1851, 0.2484, 0.8605], ["Ru", "4b", 0.2613, 0.2485, 0.5065], ["Ir", "2a", 0.9316, 0, 0.3491]], "relaxed_in": "r²SCAN", "starting_structure": "a calculated one from the Alexandria database"}, "ground_state": {"method": "r²SCAN", "program": "dft", "energy_above_hull_meV_per_atom": 17, "magnetic_order": "none"}, "notes_on_the_results": {"notes": ["By Löwdin's projections in the DFT code, Ir's d orbitals hold 7.83 electrons, and dxy + dx²−y² − (dxz + dyz)/2 − dz² is +0.08, with z along the axis of Vzz. These counts move charge from anions to cations, so they compare only between sites with like neighbours, and to about 0.03 electron. A positive imbalance makes Vzz more positive, but uneven p orbitals, which aren't counted, often outweigh it.", "The gradient at Ir is less sure than the known error says.", "At V1, V2, Ru1, Ru2 and Ru3, a coarser mesh of k-points may change the gradient by up to a quarter, or by 0.04 × 10²¹ V/m² where it is small.", "Where the asymmetry is near 1, Vzz's sign and axis say little."]}, "run_times": {"this_property": ["r²SCAN single point with electric field gradients (8 atoms, 3,840 k-points): 49 s on 16 vCPUs (Intel Xeon).", "r²SCAN single point with electric field gradients on a coarser k-mesh as a check (8 atoms, 1,792 k-points): 5.4 min on 4 vCPUs (Intel Xeon).", "r²SCAN single point (8 atoms, 810 k-points): 22 s on 16 vCPUs (Intel Xeon).", "Together these used 41 vCPU-minutes."]}}